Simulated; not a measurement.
{"formula": "Ce3ScHf2P6", "space_group": "C2/m", "property": "Bader charges", "method": {"name": "r²SCAN, with Bader's analysis of the density", "program": "our DFT code", "known_error": "In our tests on over 100 crystals, our DFT code's and VASP's mean charges of an element differed by 0.01 e in the median, and by about 0.3 e at most, in perchlorates, where our DFT code's match a calculation with all the electrons."}, "notes": ["A Bader charge is not an oxidation state: in a salt it's usually smaller, and in an alloy it also counts how the atoms share the space.", "Our own script averages the atoms' charges, and gives any maximum of the density on a bond between two like atoms of a non-metal or metalloid to those atoms.", "Electrons between the atoms, as in an electride, count as an atom's unless the density has a maximum there.", "The values leave out spin–orbit coupling.", "The remaining notes are on the crystal's structure and ground state.", "r²SCAN leaves the 4f electron of trivalent Ce at the Fermi level, which can make an insulator a metal. A partly filled 4f shell has several states in r²SCAN, and a calculation can end in one that is up to 0.1 eV per atom above the lowest.", "r²SCAN can give a metal moments that are too large, or that the real one lacks, and can choose the wrong order."], "caution": "The crystal's structure or ground state is in some doubt; see the notes after the results.", "structure": {"cell": {"a": 6.78, "b": 11.744, "c": 6.878, "beta": 109.19}, "sites": [["Ce", "2a", 0, 0, 0], ["Ce", "4g", 0, 0.3347, 0], ["Sc", "2d", 0, 0.5, 0.5], ["Hf", "4h", 0, 0.1669, 0.5], ["P", "4i", 0.2371, 0, 0.7205], ["P", "8j", 0.2423, 0.3318, 0.7221]], "relaxed_in": "r²SCAN", "starting_structure": "a calculated one from the Alexandria database"}, "values": {"mean_charges_e": {"Ce": 1.58, "Sc": 1.69, "Hf": 1.9, "P": -1.7}, "mean_basin_volumes_Å3": {"Ce": 20.2, "Sc": 10.9, "Hf": 13.9, "P": 26.5}}, "ground_state": {"method": "r²SCAN", "program": "our DFT code", "energy_above_hull_meV_per_atom": 18, "magnetic_order": "antiferromagnetic", "kind_of_order_is_decided_in_this_method": false}, "notes_on_the_results": {"notes": ["The remaining notes are on the crystal's structure and ground state.", "The magnetic order is undecided, since the lowest states are too close to rank with confidence."]}, "run_times": {"this_property": ["Our DFT code, r²SCAN single point with Bader charges, with its SCF unconverged (24 atoms, 256 k-points, spin-polarised): 6.4 min on 16 vCPUs (AMD EPYC).", "Our DFT code, r²SCAN single point with Bader charges (24 atoms, 256 k-points, spin-polarised): 11 min on 32 vCPUs (AMD EPYC).", "Together these used 7.8 vCPU-hours."]}}